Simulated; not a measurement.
{"film": "amorphous InGaZnO₄ (cooled at 3 K/ps)", "defect": "one added H", "method": "Plane-wave PAW DFT in VASP 6.6.1, with the potentials In_d, Ga_d_GW, Zn, O and H, at 450 eV, in a periodic amorphous cell of about 72 metal atoms, made self-consistent at the one k-point (¼, ¼, ¼). Each run begins with a rough one in PBEsol, which in a charged cell gives a BRMIX warning, as it starts from neutral atoms. Every run is a single point at a structure that r²SCAN relaxed in our DFT code, in a cell that a learned potential had quenched. A defect's structure is a minimum from a search about one site. It needn't be the lowest there, nor its charge the stable one. The cell has one defect for about 100 O, and a uniform background cancels any charge. Its O are matched to the perfect film's by the least movement, which also names any vacant site, and a distance from the defect is from the nearest of that site and its H. r²SCAN and LAK are meta-GGAs, and HSE06 is a screened hybrid. A shift is a core electron's binding energy, as XPS sees it, less its element's mean in the perfect cell. An initial-state shift has no hole, and is that of the depth of r²SCAN's 1s level, for the metals too. A shift with the hole comes from the cost in total energy of taking an electron from one atom's O 1s, In 3d, Ga 2p or Zn 2p shell and out of the cell, while the valence electrons relax, without spin, and the atoms and the other core electrons are held. That cost less the 1s level's depth is set against its mean over eight O, or two atoms of that metal, drawn at random from the perfect cell, and the difference is added to the initial-state shift. A defect's cell is aligned with the perfect one on the levels of the half of the atoms that lie furthest from the defect. The atoms described are any hydroxyl's O, the nearest metal to any H on metal and, where electrons are trapped, the nearby metal or pair of metals whose spheres gain most s electrons in r²SCAN. Beside an H, those must also match the metals that hold the electrons in our DFT code. If that leaves no O or no metal, the most changed one is added, which is that within 4 Å whose 1s level the defect moves most, up or down. In, Ga and Zn count as bonded to O within 2.65, 2.35 and 2.5 Å, and to H within 2.45, 2.2 and 2.25, and H to O within 1.3.", "film's_making": "The film is modelled by 8 cubic, periodic and stoichiometric cells of 168 atoms, with no surface and no hydrogen of their own. A learned potential cooled each from a melt, at 3 K/ps from 1,900 to 700 K, at no pressure. r²SCAN relaxed the cells to zero pressure, though a cube keeps a shear stress of about 1 GPa, and aged them: it put a vacancy (neutral, and +2) or a proton at each O, or a hydride beside each metal atom, relaxed, undid that and relaxed again, and kept any form that was over 0.04 eV lower with no O–O or metal–metal bond. A wider search can still find lower ones. A sputtered or ALD film isn't made so, and its structure may differ.", "known_errors": "An initial-state shift can have the wrong sign beside a defect: in our first 450 or so defects, r²SCAN's hole added 0.4 to 1.0 eV at a hydroxyl, and took 0.3 to 1.0 eV from a metal with trapped electrons, 0.2 ± 0.1 from a hydride's metal and 0.1 ± 0.2 from an O beside a vacancy. Beside a charged defect that was alone, with no free carriers, the shifts would be roughly 0.2 eV higher for each positive charge and lower for each negative one, which can be 100% of them, and that isn't added. The few drawn atoms leave the zero of the shifts with a hole unsure by about 0.04 eV, or 8% of a shift of 0.5 eV. In five defects' cells, a cutoff of 600 eV or four k-points moved r²SCAN's shifts by at most 0.01 eV, or 2% of their mean size. Between gases, such shifts were within about 5% of those of PySCF with all electrons, though each metal had only two or three gases. No larger cell was tried, and no second code has repeated a film.", "lab_check": "Against hydroxyls' measured O 1s shifts in eight crystalline hydroxides and oxyhydroxides, r²SCAN's were 14% (0.16 eV) off on average, mostly too small, which passes our bar of 25%. LAK's and HSE06's were 12% off. In amorphous InGaZnO₄, ZnGa₂O₄ and ZnAl₂O₄, seven separations of O 1s from a metal's line, less the same in that metal's own oxide, were 92% (0.23 eV) off in r²SCAN, which misses that bar, though the sources themselves scatter by 0.1 to 0.3 eV. The shifts of metal–metal bonds in GaSe and InSe had the right sign and were 33% too small, but are too few for a test. No shift at a vacancy or a hydride was checked.", "series": "XPS shifts: added H atoms in amorphous InGaZnO₄ (cooled at 3 K/ps)", "cell": {"name": "cell 6, site 88", "atoms_with_no_defect": "In24 Ga24 Zn24 O96", "side_Å": 12.9, "film's_density_g/cm³": 5.88}, "charge": "−1", "hydrogen_is": "a hydroxyl", "atoms_within_4_Å_of_the_defect_or_described_below,_by_their_numbers_in_this_cell,_xyz_in_Å": "H 168: 0.00 0.00 0.00; O 164: 0.04 0.87 0.54; O 125: -0.42 -1.29 -0.72; Ga 31: -0.05 0.08 2.27; Zn 59: -2.19 -0.91 0.03; Zn 63: -1.32 2.06 -0.38; Zn 65: 1.75 1.85 -0.31; O 97: 1.84 0.50 -1.74; O 166: -1.47 -1.01 1.90; In 20: 0.09 -0.42 -2.59; O 103: 1.47 -0.96 2.11; In 21: 0.56 -2.64 0.82; O 159: -2.89 0.92 -0.33; O 88: 0.26 3.06 -1.03; O 123: -1.48 1.14 -2.70; O 156: 2.53 1.65 1.51; Ga 47: 3.07 -0.07 1.97; O 76: -1.05 3.42 1.24; O 98: -0.50 1.28 3.58", "about_this_form": ["In r²SCAN this form's highest filled level lies over the conduction edge or within 0.3 eV of it, so in a larger cell the band may take its electrons.", "Its H is bonded as at charge +1, and metals nearby trap the two further electrons. Except in Ga-rich films with no In, such forms nearly always lie over their site's form at +1 in HSE06, even with the Fermi level at the conduction edge."], "atoms": [{"line": "O 1s of atom 164", "is": "a hydroxyl's O", "neighbours_(and_how_many_O_each_metal_has)": "Ga at 1.90 Å (4 O), Zn at 2.03 Å (4 O), Zn at 2.15 Å (5 O); H at 1.022 Å", "from_the_defect_Å": 1.02, "in_the_perfect_film": "Ga at 1.82 Å (4 O), Zn at 1.98 Å (4 O), Zn at 2.02 Å (5 O), Zn at 2.11 Å (5 O)", "moved_from_there_Å": 0.8, "initial-state_shift_in_r²SCAN_eV": 0.29, "of_which_the_change_from_the_perfect_film_eV": 0.9, "shift_with_the_hole_eV": {"r²SCAN": 0.87, "LAK": 0.93, "HSE06": 0.84}}, {"line": "In 3d of atom 21", "is": "a metal with a share of the trapped electrons", "neighbours": "O at 2.27, 2.31 and 2.37 Å; nearest metal Zn at 3.00 Å", "from_the_defect_Å": 2.82, "in_the_perfect_film": "O at 2.09, 2.16, 2.17, 2.17 and 2.20 Å; nearest metal Zn at 2.91 Å", "moved_from_there_Å": 1.12, "s_electrons_gained_in_r²SCAN": 0.32, "initial-state_shift_in_r²SCAN_eV": 0.27, "of_which_the_change_from_the_perfect_film_eV": -0.06, "shift_with_the_hole_eV": {"r²SCAN": -0.79, "LAK": -0.78, "HSE06": -0.97}}], "other_atoms_within_4_Å": {"columns": "the atom (and its neighbours), its distance from the defect in Å, its initial-state shift in r²SCAN, and the change in that from the perfect film, in eV", "rows": ["O 125 (In2Zn) 1.54 -0.37 0.03", "Ga 31 (4 O) 2.27 0.10 0.32", "Zn 59 (4 O) 2.37 -0.21 0.14", "Zn 63 (4 O) 2.48 0.15 0.20", "Zn 65 (5 O) 2.57 -0.26 0.18", "O 97 (InGaZn) 2.58 -0.24 0.05", "O 166 (InGaZn) 2.61 -0.23 0.07", "In 20 (5 O) 2.63 -0.08 0.13", "O 103 (InGa2) 2.75 0.05 -0.42", "O 159 (GaZn2) 3.05 0.05 0.27", "O 88 (In2Zn2) 3.24 -0.16 0.08", "O 123 (In2Ga) 3.28 -0.04 0.18", "O 156 (Ga2Zn) 3.37 0.28 0.18", "Ga 47 (4 O) 3.65 0.03 -0.07", "O 76 (InZn3) 3.78 0.15 0.49", "O 98 (Ga2Zn2) 3.84 0.52 0.49"]}, "initial-state_shifts_in_r²SCAN_of_the_cell's_95_O_other_than_a_hydroxyl's": {"mean_change_from_the_perfect_film_of_the_10_within_4_Å_eV": 0.14, "greatest_eV": {"here": 1.18, "at_the_same_sites_in_the_perfect_film": 0.91}, "number_over_+0.8_eV": {"here": 1, "at_the_same_sites_in_the_perfect_film": 2}}, "rough_addition_to_the_shifts_beside_the_defect_if_it_were_alone,_with_no_background_or_free_carriers,_as_a_point_charge_in_the_film's_calculated_static_permittivity_eV": -0.2, "mean_seconds_for_one_hole_on_16_vCPUs,_with_the_last_two_starting_from_r²SCAN's_orbitals": {"the start in PBEsol": 296, "r²SCAN": 529, "LAK": 714, "HSE06": 3049}, "run_times": ["r²SCAN ground state, with core levels and field gradients, in VASP, 2 runs (168 to 169 atoms): 799 to 876 s each on 16 vCPUs (AMD EPYC, Intel Xeon).", "single points with a core hole in r²SCAN, then LAK, then HSE06, in VASP, 2 runs (169 atoms): 4,281 to 4,899 s each on 16 vCPUs (AMD EPYC, Intel Xeon).", "LAK ground state, with core levels and field gradients, in VASP (169 atoms): 740 s on 16 vCPUs (AMD EPYC).", "HSE06 ground state, with core levels and field gradients, in VASP (169 atoms): 2,740 s on 16 vCPUs (Intel Xeon)."]}